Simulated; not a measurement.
{"formula": "Zn3P2", "space_group": "P4_2/nmc", "property": "sound speeds, the Debye temperature, and rough estimates of the thermal conductivity", "method": {"name": "Christoffel's equation for sound, starting from the crystal as relaxed in LDA", "program": "dft", "in_general": "The elastic constants, from strained cells in the ground state's own method, give the speeds and the Debye temperature. Cahill's model gives the conductivity of a glass, and Slack's formula a rough one for the crystal, with no scattering calculated and the anharmonicity guessed from Poisson's ratio. In our test on 51 measured crystals, with r²SCAN's elastic constants, Slack's was typically off by a factor of 2.6, either way. The ground state's own program gives the stresses. Our own scripts fit the elastic constants to them, and apply the published formulas."}, "caution": "Some of these results are doubtful; see the notes after them.", "structure": {"origin_choice": 2, "cell": {"a": 7.889, "c": 11.115}, "sites": [["Zn", "8g", 0.25, 0.0284, 0.1351], ["Zn", "8g", 0.25, 0.5016, 0.3928], ["Zn", "8g", 0.25, 0.5287, 0.8618], ["P", "4c", 0.75, 0.25, 0], ["P", "4d", 0.25, 0.25, 0.4963], ["P", "8f", 0.001, 0.999, 0.25]], "relaxed_in": "LDA", "starting_structure": "a measured one from the Crystallography Open Database"}, "values": {"longitudinal_sound_speed_of_a_polycrystal_in_km/s": null, "shear_sound_speed_of_a_polycrystal_in_km/s": null, "Debye_mean_of_the_sound_speeds_in_km/s": null, "highest_sound_speed_in_any_direction_in_km/s": null, "lowest_sound_speed_in_any_direction_in_km/s": null, "acoustic_impedance_of_a_polycrystal_in_MRayl": null, "Debye_temperature_from_the_elastic_constants_in_K": null, "least_lattice_thermal_conductivity_at_300_K_by_Cahill's_model_in_W/(m_K)": null, "lattice_thermal_conductivity_at_300_K_by_Slack's_formula_in_W/(m_K)": null}, "notes_on_the_results": {"notes": ["Sound, from the elastic constants by the DFT code's LDA: there are no speeds to give.", "Stiffness: a strain of about 1% moves atoms by up to 0.25 Å, too far for the stresses to be taken as linear in it, so there are no reliable elastic constants. The crystal is very soft along that motion, or unstable. Atoms of the site P1 move furthest, one of them roughly along a, under the strain ε₂ = −1%, ε₅ = +1.5% (x along a and y in the plane of a and b).", "A linear fit to the stresses all the same gives, in GPa, C₁₁ = 147, C₁₂ = 37.5, C₁₃ = 61.4, C₃₃ = 119, C₄₄ = 28.7, C₆₆ = 28.2 (atoms relaxed under strains of about 1%, x along a and y in the plane of a and b). Hill's mean of those gives a bulk modulus of 81.5 GPa and a shear modulus of 32.9 GPa. These numbers may be far off, and don't count as results."]}, "run_times": {"this_calculation": ["LDA relaxation in a fixed cell for the elastic constants, 4 runs (40 atoms, 486 k-points): from 6.2 min (5 steps) to 21 min (9 steps) on 16 vCPUs, summing to 53 min."]}}